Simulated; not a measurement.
{"formula": "CsBeScTe3", "space_group": "Cmcm", "property": "Bader charges", "method": {"name": "r²SCAN+rVV10, with Bader's analysis of the density", "program": "our DFT code", "known_error": "In our tests on over 100 crystals, our DFT code's and VASP's mean charges of an element differed by 0.01 e in the median, and by about 0.3 e at most, in perchlorates, where our DFT code's match a calculation with all the electrons."}, "notes": ["Sites are numbered by element in the order of the structure's list, and are given only where an element's atoms differ by 0.05 e or more.", "A Bader charge is not an oxidation state: in a salt it's usually smaller, and in an alloy it also counts how the atoms share the space.", "Our own script averages the atoms' charges, and gives any maximum of the density on a bond between two like atoms of a non-metal or metalloid to those atoms.", "The values leave out spin–orbit coupling.", "The remaining notes are on the crystal's structure and ground state.", "Without spin–orbit coupling, a narrow gap in r²SCAN+rVV10 of a compound of Sb, Te, Hg or Tl can be too wide as well as too narrow.", "With spin–orbit coupling a gap in r²SCAN+rVV10 is usually too narrow, so it needn't be nearer the real one than the gap without."], "structure": {"cell": {"a": 4.149, "b": 16.803, "c": 11.096}, "sites": [["Cs", "4c", 0, 0.2588, 0.25], ["Be", "4c", 0, 0.5378, 0.25], ["Sc", "4a", 0, 0, 0], ["Te", "4c", 0, 0.9478, 0.25], ["Te", "8f", 0, 0.3847, 0.5621]], "relaxed_in": "r²SCAN+rVV10", "starting_structure": "a calculated one from the Open Quantum Materials Database"}, "values": {"mean_charges_e": {"Cs": 0.78, "Be": 1.53, "Sc": 1.71, "Te": -1.34}, "charges_of_unlike_sites_e": {"Te1": -1.38, "Te2": -1.32}, "mean_basin_volumes_Å3": {"Cs": 38.3, "Be": 3.3, "Sc": 11.6, "Te": 46.7}}, "ground_state": {"method": "r²SCAN+rVV10", "program": "our DFT code", "energy_above_hull_meV_per_atom": 0, "magnetic_order": "none"}, "run_times": {"this_property": ["Our DFT code, r²SCAN+rVV10 single point with Bader charges (12 atoms, 120 k-points): 36 s on 4 vCPUs (AMD EPYC)."]}}